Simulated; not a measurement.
{"formula": "AuCl", "space_group": "I4_1/amd", "property": "Seebeck coefficient against doping and temperature", "of": {"carriers": "electrons"}, "method": {"name": "Boltzmann equation at a constant relaxation time, on HSE06's bands with spin–orbit coupling, as our own script fitted them to its levels and r²SCAN's", "program": "The DFT code and BoltzTraP2 26.3.1", "known_error": "In our only tests with gaps over 1 eV in r²SCAN, on three oxides and TiCoSb, whose gaps reach 2.2 eV, it fell short of all 14 measured coefficients, typically by a third."}, "notes": ["BoltzTraP2 interpolated the bands from 101 k-points that symmetry leaves distinct, and misses further points near the edges by about 1 meV.", "Each mass is that of one parabolic band with as many electrons and the same conductivity or Seebeck coefficient.", "The values without an axis are for grains of all orientations side by side.", "While one sign of carrier conducts, the coefficient depends on how the relaxation time changes with energy, and not on its length. The second set of values has scattering in proportion to the density of states, which in doped crystals missed measurements by more, nearly always falling short, and sometimes had the wrong sign.", "Doping only moves the Fermi level in the static crystal's bands, which is crude at 10²¹ per cm³. Phonon drag and polarons are left out, and whether the crystal can be so doped or so heated isn't calculated.", "The remaining notes are on the crystal's structure and ground state.", "In our tests on compounds of Rh, Ir, Pd, Pt or Au with oxygen or a halogen, the gap in r²SCAN+rVV10 was typically 30 to 50% narrower than HSE06's, which may itself be too wide.", "With spin–orbit coupling a gap in r²SCAN+rVV10 is usually too narrow, so it needn't be nearer the real one than the gap without."], "caution": "Some of these results are doubtful; see the notes after them.", "structure": {"origin_choice": 2, "cell": {"a": 6.723, "c": 8.588}, "sites": [["Au", "8c", 0, 0, 0], ["Cl", "8e", 0, 0.25, 0.1844]], "relaxed_in": "r²SCAN+rVV10", "starting_structure": "a calculated one from the Materials Project"}, "values": {"net_doping_per_cm3": [1e+18, 1e+19, 1e+20, 1e+21], "seebeck_coefficient_microvolt_per_K": {"300 K": [-269, -104, -28, null], "600 K": [-362, -179, -52, null], "900 K": [-420, -230, -75, null]}, "seebeck_coefficient_with_scattering_by_density_of_states_microvolt_per_K": {"300 K": [-219, -68, -19, null], "600 K": [-308, -131, -32, null], "900 K": [-365, -180, -41, null]}, "seebeck_coefficient_by_axis_microvolt_per_K": {"a": {"300 K": [-270, -105, -31, null], "600 K": [-364, -182, -56, null], "900 K": [-425, -236, -78, null]}, "c": {"300 K": [-267, -103, -22, null], "600 K": [-358, -174, -43, null], "900 K": [-411, -220, -67, null]}}, "conductivity_over_relaxation_time_1e18_per_ohm_m_s": {"300 K": [0.16, 1.5, 15, null], "600 K": [0.15, 1.4, 14, null], "900 K": [0.14, 1.4, 13, null]}, "conductivity_over_relaxation_time_by_axis_1e18_per_ohm_m_s": {"a": {"300 K": [0.15, 1.4, 15, null], "600 K": [0.14, 1.4, 15, null], "900 K": [0.14, 1.4, 14, null]}, "c": {"300 K": [0.18, 1.7, 13, null], "600 K": [0.17, 1.6, 13, null], "900 K": [0.16, 1.5, 12, null]}}, "undoped_seebeck_coefficient_microvolt_per_K": {"900 K": -609}, "undoped_seebeck_coefficient_with_scattering_by_density_of_states_microvolt_per_K": {"900 K": -987}, "undoped_seebeck_coefficient_by_axis_microvolt_per_K": {"a": {"900 K": -865}, "c": {"900 K": -282}}, "undoped_conductivity_over_relaxation_time_1e18_per_ohm_m_s": {"900 K": 5.7e-05}, "undoped_conductivity_over_relaxation_time_by_axis_1e18_per_ohm_m_s": {"a": {"900 K": 4.8e-05}, "c": {"900 K": 7.5e-05}}, "undoped_carriers_of_each_sign_per_cm3": {"900 K": 310000000000000.0}, "fermi_level_above_the_conduction_band_bottom_eV": {"300 K": [-0.01, 0.09, 0.4, null], "600 K": [-0.08, 0.06, 0.39, null], "900 K": [-0.18, 0.02, 0.38, null]}, "conductivity_mass_in_electron_masses": {"300 K": [0.18, 0.19, 0.19, null], "600 K": [0.19, 0.2, 0.2, null], "900 K": [0.2, 0.2, 0.21, null]}, "seebeck_mass_in_electron_masses": {"300 K": [0.17, 0.17, 0.2, null], "600 K": [0.18, 0.19, 0.19, null], "900 K": [0.19, 0.19, 0.19, null]}, "highest_power_factor_over_relaxation_time_1e10_W_per_m_K2_s": {"300 K": 1.7, "600 K": 5.4, "900 K": 9.7}, "doping_at_that_power_factor_per_cm3": {"300 K": 6e+18, "600 K": 5e+19, "900 K": 4e+19}, "seebeck_coefficient_at_that_power_factor_microvolt_per_K": {"300 K": -132, "600 K": -90, "900 K": -128}, "with_a_coefficient_of_at_least_100_microvolt_per_K": {"highest_power_factor_over_relaxation_time_1e10_W_per_m_K2_s": {"600 K": 5.3}, "doping_at_that_power_factor_per_cm3": {"600 K": 4e+19}, "seebeck_coefficient_at_that_power_factor_microvolt_per_K": {"600 K": -101}}, "gap_of_these_bands_eV": 1.78}, "ground_state": {"method": "r²SCAN+rVV10", "program": "dft", "energy_above_hull_meV_per_atom": 9, "magnetic_order": "none"}, "notes_on_the_results": {"notes": ["The bands are r²SCAN's, corrected by a fit to HSE06's own levels at 36 k-points. Near the edges the fit misses a point that is left out of it by about 8 meV, on average.", "The bands have a gap of 1.78 eV, against a gap of 1.42 eV in r²SCAN with spin–orbit coupling.", "Within 0.3 eV of their bottom, the conduction bands have minima at Γ (one valley).", "The undoped values hang on the gap, and the coefficient above all on the assumption that electrons and holes have the same relaxation time. At 900 K they hold only for a perfect crystal, since a real one's defects can outnumber so few carriers. At 900 K the coefficient can be tens of μV/K off, since the sums count no state over 18 kT from the Fermi level. At 300 and 600 K the gap is too wide for the sums to give them.", "A null Seebeck coefficient at one doping is where the Fermi level would lie over 0.5 eV beyond the gap, which wasn't calculated.", "The highest power factor is sought among the dopings of 10¹⁷ to 10²¹ per cm³ that give the coefficient the carriers' own sign, and leave the Fermi level within 0.5 eV of the gap. At 600 K its coefficient is under 100 μV/K in size, so the carriers' own conduction of heat would leave a poor thermoelectric."]}, "run_times": {"this_property": ["r²SCAN single point, 2 runs (8 atoms): 6 s (75 k-points) and 8 s (192 k-points) on 4 vCPUs (AMD EPYC).", "r²SCAN single point with band energies, 2 runs (8 atoms, 75 k-points): 6 s (bands at 3 k-points) and 9 s (bands at 59 k-points) on 4 vCPUs (AMD EPYC).", "r²SCAN+SOC single point with band energies, 5 runs (8 atoms, 75 k-points): from 9 s (bands at 20 k-points) to 13 s (bands at 27 k-points) on 16 vCPUs (AMD EPYC), summing to 53 s.", "r²SCAN+SOC single point with band energies, 3 runs (8 atoms, 75 k-points): from 15 s (bands at 4 k-points) to 18 s (bands at 6 k-points) on 4 vCPUs (AMD EPYC), summing to 50 s.", "Gaussian-process model of a hybrid's correction to the bands, 3 runs: 1 s each on 4 vCPUs (AMD EPYC), summing to 3 s.", "HSE06+SOC single point with band energies, 2 runs (8 atoms, 3×3×3 k-mesh, light settings): 63 s (bands at 12 k-points) and 67 s (bands at 18 k-points) on 16 vCPUs (AMD EPYC).", "BoltzTraP2, band interpolation and Boltzmann transport (8 atoms, 5 bands, 101 irreducible k-points): 6 s on 4 vCPUs (AMD EPYC).", "BoltzTraP2, band interpolation and search for valleys (8 atoms, 5 bands, 101 irreducible k-points): 6 s on 4 vCPUs (AMD EPYC).", "Together these used 55 vCPU-minutes."]}}